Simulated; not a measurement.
{"formula": "SrNi2In5", "space_group": "Immm", "property": "Bader charges", "method": {"name": "r²SCAN, with Bader's analysis of the density", "program": "our DFT code", "known_error": "In our tests on over 100 crystals, our DFT code's and VASP's mean charges of an element differed by 0.01 e in the median, and by about 0.3 e at most, in perchlorates, where our DFT code's match a calculation with all the electrons."}, "notes": ["Sites are numbered by element in the order of the structure's list, and are given only where an element's atoms differ by 0.05 e or more.", "A Bader charge is not an oxidation state: in a salt it's usually smaller, and in an alloy it also counts how the atoms share the space.", "Our own script averages the atoms' charges, and gives any maximum of the density on a bond between two like atoms of a non-metal or metalloid to those atoms.", "Electrons between the atoms, as in an electride, count as an atom's unless the density has a maximum there."], "structure": {"cell": {"a": 4.336, "b": 7.605, "c": 10.721}, "sites": [["Sr", "2a", 0, 0, 0], ["Ni", "4j", 0.5, 0, 0.2677], ["In", "2d", 0.5, 0, 0.5], ["In", "8l", 0, 0.1981, 0.3419]], "relaxed_in": "r²SCAN", "starting_structure": "a calculated one from the Alexandria database"}, "values": {"mean_charges_e": {"Sr": 1.4, "Ni": -0.64, "In": -0.02}, "charges_of_unlike_sites_e": {"In1": 0.04, "In2": -0.04}, "mean_basin_volumes_Å3": {"Sr": 21.0, "Ni": 17.8, "In": 24.0}}, "ground_state": {"method": "r²SCAN", "program": "our DFT code", "energy_above_hull_meV_per_atom": 39, "magnetic_order": "none"}, "run_times": {"this_property": ["Our DFT code, r²SCAN single point with Bader charges (8 atoms, 540 k-points): 32 s on 4 vCPUs (AMD EPYC)."]}}